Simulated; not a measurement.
{"formula": "Na3VOS3", "space_group": "Pnma", "property": "refractive index and optical absorption", "method": {"name": "r²SCAN by independent particles, moved to HSE06's gap, without excitons, local fields, phonons or spin–orbit coupling", "program": "dft", "known_error": "In our tests on 54 crystals with direct gaps over 1.2 eV, it missed the refractive index measured below the gap by 3% on average, while Abbe numbers were about a quarter too high, and absorption near the edge was often only half the measured."}, "notes": ["The onsets share the error of HSE06's gap. In our tests on 25 oxides of early transition metals to which it gave 2 to 4 eV, HSE06 missed the measured gap, mostly an edge of absorption, by 0.4 eV on average, and was usually too wide.", "Coordinates of k are in the reciprocal axes of the conventional cell.", "The remaining notes are on the crystal's structure and ground state.", "In our tests on thirteen oxides of pentavalent V, the gap in r²SCAN was from 13% narrower than the measured one to 30% wider, and more often wider."], "values": {"refractive_index_at_long_wavelengths": 2.13, "electronic_permittivity": 4.52, "refractive_index_at_589_nm": 2.31, "refractive_index_at_589_nm_by_polarisation": {"along a": 2.04, "along b": 2.46, "along c": 2.4}, "birefringence_at_long_wavelengths": 0.276, "birefringence_at_589_nm": 0.413, "abbe_number": 6.5, "onset_of_direct_absorption_at_1_per_μm_eV": 2.96, "onset_above_band_gap_eV": 0.11, "onset_of_direct_absorption_at_10_per_μm_eV": 3.05, "direct_absorption_at_589_nm_per_μm": 0, "efficiency_of_an_ideal_solar_cell_0.5_μm_thick_by_direct_absorption_percent": 4.8}, "structure": {"cell": {"a": 5.881, "b": 9.645, "c": 11.858}, "sites": [["Na", "4c", 0.2369, 0.25, 0.1314], ["Na", "8d", 0.2516, 0.0439, 0.8706], ["V", "4c", 0.1544, 0.25, 0.5467], ["O", "4c", 0.3731, 0.25, 0.9483], ["S", "4c", 0.25, 0.25, 0.3687], ["S", "8d", 0.2302, 0.5601, 0.1256]], "relaxed_in": "r²SCAN", "starting_structure": "a measured one from the Crystallography Open Database"}, "ground_state": {"method": "r²SCAN", "program": "dft", "energy_above_hull_meV_per_atom": 0, "magnetic_order": "none"}, "notes_on_the_results": {"notes": ["Every transition is moved up by 0.73 eV, which makes the least direct gap 2.96 eV, as in HSE06. The band gap in HSE06 is 2.85 eV, and without phonons nothing is absorbed between the two.", "The transition across r²SCAN's least direct gap, at a point near k = (0.3, 0, 0), is weak: its Kane energy 2|p|²/m is 0.20 eV, as a mean over polarisations (0.01 along a, 0.00 along b and 0.60 along c). That is summed over the 2 transitions within about 0.03 eV of the lowest. The first transition at that point whose mean Kane energy is 1 eV or more lies 0.50 eV higher. But absorption is strong just above that gap, so the transition across the least direct gap doesn't describe the edge.", "The polarisations' onsets lie close together: their spread, from where one reaches 1 per μm to where all do, is 0.05 eV.", "Up to 10 eV, the mean ε₂, smoothed by 0.1 eV, has peaks of 6.0 at 3.4 eV, 4.7 at 5.1 eV, 4.0 at 6.6 eV and 4.2 at 8.4 eV.", "Sunlight (AM1.5G) offers 2.7 mA/cm² above the band gap of 2.85 eV, of which a film 500 nm thick on a mirror, with no reflection at its front, absorbs 2.1 by direct transitions. With only the radiative loss of a perfect absorber with that gap, a film's efficiency would be 4.8%."]}, "run_times": {"this_property": ["HSE06 single point with band energies (32 atoms, 16 k-points, bands at 5 k-points): 31 s on 32 vCPUs (AMD EPYC).", "r²SCAN single point with independent-particle optics (32 atoms, 45 k-points, 275 bands, k·p interpolation between the k-points): 48 s on 16 vCPUs (AMD EPYC).", "r²SCAN single point with independent-particle optics (32 atoms, 45 k-points, 1 k-point for the optics, 72 empty bands): 21 s on 16 vCPUs (AMD EPYC).", "Together these used 35 vCPU-minutes."]}}